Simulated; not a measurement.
{"formula": "Mg8RuIn2", "space_group": "Immm", "property": "relaxed structure and formation energy", "method": {"name": "r²SCAN", "program": "dft", "known_error": "On alloys and other crystals with few anions or none in our tests, it missed measured formation enthalpies by 0.05 eV per atom and volumes by 1.5% on average. Its competing phases and elements may have used any of our builds. Put on one zero, their energies agreed within 0.13 meV per atom in nine of ten, but about one magnetic run in fifty ended in another state."}, "notes": ["A learned potential took the relaxation's first steps, and DFT finished it. No distortion of lower symmetry was looked for, except any that an order of spins or orbitals brings, so the crystal may be unstable against one.", "The hull is built from a list of measured and predicted phases of these elements, in the same method. Most of those were relaxed by a learned potential and then loosely by DFT, which in a few left the potential's cell as it was.", "In our tests the cohesive energies of 22 transition metals missed by 0.4 eV per atom on average, and a compound carries its elements' errors in proportion.", "The states at the Fermi level are averaged over about 0.1 eV.", "A label such as Mg1 counts that element's sites, in the structure's order.", "The formation energy is relative to hcp Mg, hcp Ru and tetragonal In.", "Our list of phases has no other structure of this formula, so none was compared."], "values": {"formation_energy_eV_per_atom": -0.074, "energy_above_hull_meV_per_atom": 38, "cohesive_energy_eV_per_atom": 2.33, "band_gap_eV": 0.0, "states_at_fermi_level_per_eV_per_atom": 0.4, "unenhanced_sommerfeld_coefficient_mJ_per_K2_per_mol_of_atoms": 0.94, "density_g_per_cm3": 3.75, "volume_Å3_per_atom": 21.16, "magnetic_order": "none", "dimensions_of_bonding": 3, "is_polar": false, "nearest_neighbours_Å": {"Mg–Ru": 2.64, "Mg–Mg": 2.91, "Mg–In": 2.97}, "neighbours": {"Mg1": "2 Ru at 2.86 Å, 7 Mg (2 at 2.91, 4 at 3.03 and 1 at 3.23 Å) and 2 In at 3.20 Å", "Mg2": "8 Mg (2 at 2.91, 4 at 3.04 and 2 at 3.19 Å), 4 In (2 at 3.11 and 2 at 3.51 Å) and 2 Ru at 3.38 Å", "Mg3": "1 Ru at 2.64 Å, 3 In (2 at 2.97 and 1 at 3.16 Å) and 6 Mg at 3.03 to 3.33 Å", "Ru": "12 Mg (4 at 2.64, 4 at 2.86 and 4 at 3.38 Å)", "In": "12 Mg at 2.97 to 3.51 Å [distorted anticuboctahedron]"}, "lowest_mixture_of_other_formulas": [{"formula": "Mg3In", "space_group": "Pm-3m", "share_of_atoms": 0.727, "formation_energy_eV_per_atom": -0.111, "structure_is_from": "the Materials Project"}, {"formula": "Mg3Ru2", "space_group": "P4_132", "share_of_atoms": 0.227, "formation_energy_eV_per_atom": -0.138, "structure_is_from": "the Materials Project"}, {"formula": "Mg", "share_of_atoms": 0.045}], "energy_above_that_mixture_meV_per_atom": 38}, "structure": {"cell": {"a": 4.709, "b": 7.021, "c": 14.079}, "sites": [["Mg", "4g", 0, 0.2302, 0], ["Mg", "4i", 0, 0, 0.1722], ["Mg", "8l", 0, 0.2373, 0.3655], ["Ru", "2b", 0, 0.5, 0.5], ["In", "4j", 0.5, 0, 0.3167]], "relaxed_in": "r²SCAN", "before_relaxation": {"source": "a calculated one from the Alexandria database", "space_group": "C2/m", "cell": {"a": 15.692, "b": 4.714, "c": 7.109, "beta": 115.39}, "sites": [["Mg", "4i", 0.1181, 0, 0.4019], ["Mg", "4i", 0.1446, 0, 0.8933], ["Mg", "4i", 0.3279, 0, 0.8012], ["Mg", "4i", 0.49, 0, 0.2169], ["Ru", "2a", 0, 0, 0], ["In", "4i", 0.315, 0, 0.3256]]}}, "notes_on_the_results": {"notes": ["The crystal's relaxation began in space group C2/m with 11 atoms in the primitive cell, and ended within 0.03 Å of the higher symmetry of space group Immm.", "No lower state came from starting with parallel or opposed spins."]}, "run_times": {"relaxation_and_ground_state": ["The learned potential PET-MAD, first guess at the structure, which DFT may not use (11 atoms): 20 s on 4 vCPUs (AMD EPYC).", "r²SCAN single point, 5 runs (11 atoms): from 8 s (135 k-points, light settings) to 17 s (48 k-points, spin-polarised) on 4 vCPUs (AMD EPYC), summing to 66 s.", "r²SCAN single point, 6 runs (spin-polarised, light settings): from 8 s (11 atoms, 135 k-points) to 21 s (22 atoms, 96 k-points) on 16 vCPUs (AMD EPYC), summing to 75 s.", "r²SCAN relaxation, 3 runs (11 atoms): from 12 s (160 k-points, 4 steps) to 18 s (384 k-points, 4 steps) on 16 vCPUs (AMD EPYC), summing to 43 s.", "r²SCAN single point with band energies (11 atoms, 192 k-points, bands at 278 k-points): 15 s on 16 vCPUs (AMD EPYC).", "Together these used 41 vCPU-minutes."]}}